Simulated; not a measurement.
{"material": "ScCu₂Ga on AlN(000-1)", "family": "contacts to nitride semiconductors", "design": {"semiconductor": "AlN", "face": "(000-1)", "contact": "ScCu2Ga"}, "name": "ScCu₂Ga on AlN(000-1)", "semiconductor": "AlN", "semiconductor_face": "(000-1)", "contact": "ScCu2Ga", "contact_structure": "relaxed from COD 1524876", "contact_space_group": "Fm-3m", "spin": "none, so any magnetic order is left out", "terminating_element": null, "segregated_element": null, "method": "Periodic cells of alternating semiconductor and contact, each with two interfaces and its own orientation of the contact, which takes the strain. The learned potential PET-MAD chose each cell's endings and arrangement. Our DFT code then relaxed all but the semiconductor's middle in r²SCAN (PAW, 480 eV). A barrier joins r²SCAN's Fermi level to the bulk's HSE06 band edges through the electrostatic potential in that middle, with spin–orbit coupling in the valence edge. It is the named face's, and the interface energy is the mean of that face's and the opposite one's. The interface energy is against the bulk semiconductor and the strained contact, whose strain energy is the learned potential's, at the chemical potentials given, which are in the middle of any range that is left free, and against the pure element for any added atoms. That with no reservoir has each cell at the potentials that favour it least, of those that the two crystals allow. A relaxation has settled once its forces are under 0.12 eV/Å and the next step promises under 0.03 eV, or once they are under 0.35 eV/Å and two steps have gained under 0.03 eV.", "check_against_measurements": {"summary": "This method failed its comparison with measurements on such contacts. Against published electron barriers of 13 contacts on GaN and AlN, it was 1.16 eV off (root mean square), though studies of n-type and p-type layers differ by more than that among themselves. Within one study, the difference between two contacts was 1.00 eV off, which is worse than the 0.42 eV of predicting none. AlGaN₂, BN, most compounds and interface energies are unchecked. That comparison came before the search was made to favour stoichiometric faces, and a rerun of most of its cases was still worse than predicting none. The calculated gaps of GaN and AlN are 3.15 and 5.61 eV, against a measured 3.43 (Liu et al., MRS Proceedings) and 6.02 (Physical Review B 82, 075208, 2010). So these values are this method's, and aren't known to be a real contact's.", "properties": {}}, "notes": ["with one cell, the barrier is that of the arrangement found, and another search could give a different one", "on this polar face the barrier is rough, as the potential's slope in the semiconductor's middle is followed in a straight line to the face", "every interface is clean and at 0 K; the search lets the outer 3 to 4 Å of each crystal mix, which for a reactive metal can take up most or all of the contact, as that may be only 11 Å thick", "the search is short and can miss the lowest arrangement, and the barriers have no image lowering or band bending", "the k-mesh is shifted to leave out the zone's centre, so states at a band's very edge aren't sampled; a negative barrier means that the Fermi level lies in the band, and its size is rough", "VASP supplied the band edges' small steps from the k-mesh to the true extrema, and the spin–orbit shift", "in choosing the cells, any more or less N than a stoichiometric face has was priced at whichever end of the semiconductor's range of chemical potentials favours it least", "the search could add or remove outer atoms, so the element that meets the contact needn't be the one that usually ends this face"], "electron_barrier_eV": 1.47, "hole_barrier_eV": 4.13, "hse06_band_gap_eV": 5.61, "interface_energy_J_per_m2": 1.25, "interface_energy_with_no_reservoir_J_per_m2": 1.55, "values_are": "means over the cells", "cells_without_a_result": 0, "barrier_standard_error_eV": 0.27, "barrier_standard_error_is": "from the 0.27 eV by which such a contact's cells usually scatter", "chemical_potentials_against_the_elements_eV": {"Al": -1.63, "N": -1.63, "Sc": -0.55, "Cu": -0.27, "Ga": -0.55}, "cells": [{"contact_face": "(111)", "contact_strains_percent": [-5.2, -5.2], "area_angstrom2": 58.5, "formula": "Al63Cu28Ga16N63Sc17", "electron_barrier_eV": 1.47, "hole_barrier_eV": 4.13, "interface_energy_J_per_m2": 1.25, "rough_electron_barrier_at_the_opposite_face_eV": 2.67, "k_mesh": [4, 4, 1], "largest_force_eV_per_angstrom": 0.097, "relaxation_settled": true, "thickest_mixed_layer_angstrom": 0.0, "contact_atoms": 61, "contact_atoms_over_3.6_angstrom_from_the_semiconductors": 47, "structure_from_the_learned_potential": {"lattice_angstrom": [[6.212, 5.38, 0.0], [-7.765, 2.69, 0.0], [2.323, 2.239, 38.381]], "species": ["Cu", "Cu", "Cu", "Cu", "Sc", "Sc", "Sc", "Sc", "Cu", "Ga", "Ga", "Ga", "Ga", "Cu", "Cu", "Cu", "Al", "Al", "Al", "Al", "Al", "Al", "Al", "N", "N", "N", "N", "N", "N", "N", "Al", "Al", "Al", "Al", "Al", "Al", "Al", "N", "N", "N", "N", "N", "N", "N", "Al", "Al", "Al", "Al", "Al", "Al", "Al", "N", "N", "N", "N", "N", "N", "N", "Al", "Al", "Al", "Al", "Al", "Al", "Al", "N", "N", "N", "N", "N", "N", "N", "Al", "Al", "Al", "Al", "Al", "Al", "Al", "N", "N", "N", "N", "N", "N", "N", "Al", "Al", "Al", "Al", "Al", "Al", "Al", "N", "N", "N", "N", "N", "N", "N", "Al", "Al", "Al", "Al", "Al", "Al", "Al", "N", "N", "N", "N", "N", "N", "N", "Al", "Al", "Al", "Al", "Al", "Al", "Al", "N", "N", "N", "N", "N", "N", "N", "Al", "Al", "Al", "Al", "Al", "Al", "Al", "N", "N", "N", "N", "N", "N", "N", "Sc", "Sc", "Sc", "Sc", "Sc", "Cu", "Cu", "Cu", "Cu", "Cu", "Cu", "Cu", "Ga", "Ga", "Ga", "Ga", "Cu", "Sc", "Sc", "Sc", "Sc", "Cu", "Cu", "Cu", "Cu", "Ga", "Ga", "Ga", "Ga", "Cu", "Cu", "Cu", "Cu", "Sc", "Sc", "Sc", "Sc", "Cu", "Cu", "Cu", "Cu", "Ga", "Ga", "Ga", "Ga"], "cartesian_positions_angstrom": [[3.108, 3.589, -15.428], [-3.844, 2.258, -15.33], [-0.782, 4.894, -15.326], [-0.032, 0.926, -15.326], [0.001, 7.177, -14.1], [3.822, 5.705, -14.033], [-3.181, 4.601, -14.034], [0.92, 3.152, -14.014], [-1.553, 2.692, -12.993], [-3.863, 2.252, -12.757], [-0.02, 0.91, -12.752], [-0.78, 4.915, -12.752], [3.108, 3.588, -12.427], [-2.298, 6.725, -12.404], [-5.455, 4.008, -12.404], [1.536, 5.416, -12.398], [-1.552, 2.689, -10.33], [-3.113, 5.397, -10.274], [3.096, 5.363, -10.269], [1.573, 2.686, -10.272], [-0.011, 0.017, -10.231], [-4.637, 2.691, -10.231], [-0.008, 5.36, -10.231], [-3.079, 3.604, -9.694], [-1.58, 0.909, -9.692], [0.003, 3.554, -9.694], [1.546, 6.268, -9.666], [-1.555, 6.286, -9.667], [-6.2, 3.583, -9.666], [3.106, 3.585, -9.608], [-3.094, 3.593, -7.756], [0.0, 3.573, -7.756], [-1.564, 0.904, -7.755], [-1.559, 6.278, -7.732], [1.555, 6.27, -7.732], [-6.207, 3.591, -7.731], [3.107, 3.586, -7.707], [-4.65, 2.69, -7.19], [-0.003, 5.372, -7.19], [-0.004, 0.006, -7.19], [-1.552, 2.69, -7.183], [-3.102, 5.375, -7.168], [1.549, 2.688, -7.168], [3.108, 5.384, -7.168], [-4.655, 2.69, -5.265], [-3.104, 5.376, -5.256], [-1.552, 2.689, -5.266], [-0.0, 5.377, -5.265], [-0.001, 0.002, -5.265], [1.55, 2.689, -5.256], [3.109, 5.382, -5.256], [-6.211, 3.584, -4.691], [3.106, 3.586, -4.688], [-3.105, 3.583, -4.686], [-1.552, 6.277, -4.691], [-1.551, 0.898, -4.686], [-0.002, 3.587, -4.686], [1.551, 6.276, -4.691], [-6.212, 3.586, -2.781], [3.106, 3.586, -2.781], [-3.106, 3.586, -2.781], [-1.553, 6.276, -2.781], [-1.553, 0.897, -2.781], [0.0, 3.586, -2.781], [1.553, 6.276, -2.781], [-4.659, 2.69, -2.193], [-3.106, 5.38, -2.193], [-1.553, 2.69, -2.193], [0.0, 5.38, -2.193], [0.0, 0.0, -2.193], [1.553, 2.69, -2.193], [3.106, 5.38, -2.193], [-4.659, 2.69, -0.294], [-3.106, 5.38, -0.294], [-1.553, 2.69, -0.294], [0.0, 5.38, -0.294], [0.0, 0.0, -0.294], [1.553, 2.69, -0.294], [3.106, 5.38, -0.294], [-6.212, 3.586, 0.294], [3.106, 3.586, 0.294], [-3.106, 3.586, 0.294], [-1.553, 6.276, 0.294], [-1.553, 0.897, 0.294], [0.0, 3.586, 0.294], [1.553, 6.276, 0.294], [-6.212, 3.586, 2.193], [3.106, 3.586, 2.193], [-3.106, 3.586, 2.193], [-1.553, 6.276, 2.193], [-1.553, 0.897, 2.193], [0.0, 3.586, 2.193], [1.553, 6.276, 2.193], [-4.659, 2.69, 2.781], [-3.106, 5.38, 2.781], [-1.553, 2.69, 2.781], [0.0, 5.38, 2.781], [0.0, 0.0, 2.781], [1.553, 2.69, 2.781], [3.106, 5.38, 2.781], [-4.659, 2.692, 4.666], [-3.104, 5.382, 4.665], [-1.554, 2.69, 4.665], [0.002, 5.378, 4.665], [0.003, -0.001, 4.666], [1.552, 2.688, 4.666], [3.107, 5.38, 4.667], [-6.212, 3.586, 5.295], [3.104, 3.584, 5.286], [-3.107, 3.591, 5.289], [-1.548, 6.275, 5.289], [-1.55, 0.896, 5.286], [-0.003, 3.582, 5.289], [1.552, 6.279, 5.286], [-1.55, 0.895, 7.157], [3.102, 3.584, 7.156], [1.552, 6.281, 7.157], [-0.016, 3.574, 7.162], [-3.109, 3.606, 7.161], [-1.535, 6.269, 7.161], [-6.212, 3.586, 7.171], [3.106, 5.38, 7.764], [-3.096, 5.408, 7.799], [-1.583, 2.684, 7.799], [0.02, 5.357, 7.8], [-4.653, 2.7, 7.8], [1.542, 2.69, 7.799], [-1.548, 8.059, 7.8], [3.108, 5.38, 9.609], [-4.605, 2.716, 9.662], [-1.556, 8.014, 9.662], [1.507, 2.722, 9.661], [-3.06, 5.486, 9.67], [0.072, 5.291, 9.672], [-1.664, 2.675, 9.671], [3.07, 3.609, 10.352], [-1.554, 0.854, 10.355], [1.591, 6.296, 10.355], [-3.14, 3.726, 10.383], [-1.414, 6.24, 10.384], [-0.102, 3.487, 10.383], [-6.211, 3.586, 10.387], [0.155, 7.059, 11.921], [-4.633, 4.682, 11.923], [-0.177, 1.72, 11.925], [-1.554, 4.483, 12.107], [3.107, 5.387, 12.307], [-2.333, 2.267, 13.634], [0.753, 4.919, 13.633], [-3.089, 6.268, 13.637], [-6.214, 3.59, 13.794], [-0.802, 6.685, 14.468], [-3.838, 4.039, 14.469], [-0.03, 2.732, 14.476], [2.319, 3.156, 14.631], [-4.645, 1.794, 14.631], [-0.79, 0.435, 14.636], [-1.559, 4.485, 15.006], [3.102, 5.383, 15.005], [-6.212, 3.588, 16.438], [-2.33, 2.23, 16.425], [-3.123, 6.281, 16.426], [0.783, 4.942, 16.414], [-1.556, 4.484, 17.669], [2.321, 3.136, 17.676], [-4.663, 1.8, 17.675], [-0.774, 0.447, 17.667], [-3.89, 4.036, 18.465], [-0.003, 2.684, 18.466], [-0.78, 6.73, 18.467], [3.106, 5.381, 18.42], [-6.208, 3.589, 19.16], [-2.338, 2.252, 19.12], [-3.11, 6.27, 19.122], [0.77, 4.932, 19.083], [-0.801, 0.446, 20.339], [-4.653, 1.76, 20.357], [2.321, 3.173, 20.357], [-1.537, 4.487, 20.354], [-3.892, 4.035, 21.535], [-0.002, 2.688, 21.622], [-0.778, 6.731, 21.619], [3.1, 5.379, 21.676], [-6.198, 3.59, 22.222], [-2.345, 2.259, 22.221], [-3.114, 6.256, 22.22], [0.766, 4.931, 22.242]]}, "structure_relaxed_in_r2scan": {"lattice_angstrom": [[6.212, 5.38, 0.0], [-7.765, 2.69, 0.0], [2.333, 2.223, 38.309]], "species": ["Cu", "Cu", "Cu", "Cu", "Sc", "Sc", "Sc", "Sc", "Cu", "Ga", "Ga", "Ga", "Ga", "Cu", "Cu", "Cu", "Al", "Al", "Al", "Al", "Al", "Al", "Al", "N", "N", "N", "N", "N", "N", "N", "Al", "Al", "Al", "Al", "Al", "Al", "Al", "N", "N", "N", "N", "N", "N", "N", "Al", "Al", "Al", "Al", "Al", "Al", "Al", "N", "N", "N", "N", "N", "N", "N", "Al", "Al", "Al", "Al", "Al", "Al", "Al", "N", "N", "N", "N", "N", "N", "N", "Al", "Al", "Al", "Al", "Al", "Al", "Al", "N", "N", "N", "N", "N", "N", "N", "Al", "Al", "Al", "Al", "Al", "Al", "Al", "N", "N", "N", "N", "N", "N", "N", "Al", "Al", "Al", "Al", "Al", "Al", "Al", "N", "N", "N", "N", "N", "N", "N", "Al", "Al", "Al", "Al", "Al", "Al", "Al", "N", "N", "N", "N", "N", "N", "N", "Al", "Al", "Al", "Al", "Al", "Al", "Al", "N", "N", "N", "N", "N", "N", "N", "Sc", "Sc", "Sc", "Sc", "Sc", "Cu", "Cu", "Cu", "Cu", "Cu", "Cu", "Cu", "Ga", "Ga", "Ga", "Ga", "Cu", "Sc", "Sc", "Sc", "Sc", "Cu", "Cu", "Cu", "Cu", "Ga", "Ga", "Ga", "Ga", "Cu", "Cu", "Cu", "Cu", "Sc", "Sc", "Sc", "Sc", "Cu", "Cu", "Cu", "Cu", "Ga", "Ga", "Ga", "Ga"], "cartesian_positions_angstrom": [[3.099, 3.607, -15.389], [-3.855, 2.293, -15.3], [-0.765, 4.907, -15.3], [-0.041, 0.928, -15.298], [-0.019, 7.183, -14.078], [3.787, 5.734, -14.011], [-3.168, 4.633, -14.012], [0.897, 3.144, -13.982], [-1.568, 2.708, -12.924], [-3.89, 2.276, -12.736], [-0.041, 0.915, -12.716], [-0.792, 4.933, -12.711], [3.095, 3.606, -12.449], [-2.314, 6.745, -12.412], [-5.463, 4.03, -12.414], [1.525, 5.42, -12.407], [-1.548, 2.69, -10.38], [-3.109, 5.397, -10.31], [3.097, 5.365, -10.302], [1.568, 2.687, -10.305], [-0.012, 0.016, -10.263], [-4.64, 2.695, -10.264], [-0.006, 5.36, -10.261], [-3.08, 3.606, -9.691], [-1.582, 0.909, -9.684], [0.006, 3.555, -9.682], [1.546, 6.273, -9.66], [-1.552, 6.286, -9.658], [-6.203, 3.58, -9.656], [3.107, 3.584, -9.615], [-3.092, 3.592, -7.784], [-0.0, 3.572, -7.78], [-1.564, 0.905, -7.78], [-1.557, 6.279, -7.758], [1.554, 6.271, -7.759], [-6.207, 3.589, -7.757], [3.107, 3.585, -7.739], [-4.65, 2.691, -7.179], [-0.002, 5.372, -7.178], [-0.006, 0.006, -7.178], [-1.553, 2.69, -7.172], [-3.102, 5.376, -7.163], [1.55, 2.688, -7.161], [3.106, 5.383, -7.163], [-4.655, 2.69, -5.278], [-3.105, 5.377, -5.27], [-1.553, 2.69, -5.277], [-0.0, 5.377, -5.277], [-0.002, 0.002, -5.277], [1.551, 2.69, -5.269], [3.108, 5.381, -5.27], [-6.211, 3.584, -4.678], [3.106, 3.586, -4.675], [-3.105, 3.585, -4.675], [-1.552, 6.277, -4.679], [-1.552, 0.898, -4.675], [-0.002, 3.587, -4.675], [1.552, 6.276, -4.679], [-6.212, 3.586, -2.781], [3.106, 3.586, -2.781], [-3.106, 3.586, -2.781], [-1.553, 6.276, -2.781], [-1.553, 0.897, -2.781], [0.0, 3.586, -2.781], [1.553, 6.276, -2.781], [-4.659, 2.69, -2.193], [-3.106, 5.38, -2.193], [-1.553, 2.69, -2.193], [0.0, 5.38, -2.193], [0.0, 0.0, -2.193], [1.553, 2.69, -2.193], [3.106, 5.38, -2.193], [-4.659, 2.69, -0.294], [-3.106, 5.38, -0.294], [-1.553, 2.69, -0.294], [0.0, 5.38, -0.294], [0.0, 0.0, -0.294], [1.553, 2.69, -0.294], [3.106, 5.38, -0.294], [-6.212, 3.586, 0.294], [3.106, 3.586, 0.294], [-3.106, 3.586, 0.294], [-1.553, 6.276, 0.294], [-1.553, 0.897, 0.294], [0.0, 3.586, 0.294], [1.553, 6.276, 0.294], [-6.212, 3.586, 2.193], [3.106, 3.586, 2.193], [-3.106, 3.586, 2.193], [-1.553, 6.276, 2.193], [-1.553, 0.897, 2.193], [0.0, 3.586, 2.193], [1.553, 6.276, 2.193], [-4.659, 2.69, 2.781], [-3.106, 5.38, 2.781], [-1.553, 2.69, 2.781], [0.0, 5.38, 2.781], [0.0, 0.0, 2.781], [1.553, 2.69, 2.781], [3.106, 5.38, 2.781], [-4.659, 2.693, 4.678], [-3.104, 5.382, 4.677], [-1.556, 2.69, 4.677], [0.002, 5.377, 4.677], [0.002, -0.001, 4.678], [1.551, 2.688, 4.678], [3.106, 5.38, 4.678], [-6.212, 3.587, 5.276], [3.103, 3.585, 5.269], [-3.108, 3.592, 5.273], [-1.547, 6.275, 5.273], [-1.55, 0.896, 5.269], [-0.004, 3.583, 5.273], [1.552, 6.279, 5.269], [-1.55, 0.895, 7.164], [3.103, 3.585, 7.164], [1.553, 6.28, 7.165], [-0.017, 3.574, 7.171], [-3.109, 3.608, 7.17], [-1.533, 6.269, 7.171], [-6.212, 3.587, 7.174], [3.106, 5.38, 7.739], [-3.098, 5.409, 7.768], [-1.583, 2.682, 7.768], [0.021, 5.358, 7.769], [-4.655, 2.699, 7.764], [1.543, 2.69, 7.765], [-1.547, 8.062, 7.765], [3.106, 5.381, 9.61], [-4.613, 2.716, 9.652], [-1.552, 8.015, 9.654], [1.505, 2.718, 9.653], [-3.064, 5.481, 9.673], [0.066, 5.296, 9.677], [-1.661, 2.675, 9.673], [3.066, 3.606, 10.302], [-1.549, 0.854, 10.302], [1.59, 6.301, 10.302], [-3.142, 3.717, 10.314], [-1.424, 6.243, 10.318], [-0.097, 3.492, 10.318], [-6.212, 3.587, 10.324], [0.172, 7.051, 11.955], [-4.635, 4.684, 11.938], [-0.183, 1.711, 11.944], [-1.549, 4.482, 12.131], [3.107, 5.374, 12.324], [-2.335, 2.258, 13.621], [0.759, 4.918, 13.626], [-3.083, 6.261, 13.622], [-6.213, 3.59, 13.767], [-0.798, 6.677, 14.451], [-3.827, 4.029, 14.422], [-0.032, 2.737, 14.446], [2.325, 3.143, 14.676], [-4.649, 1.799, 14.699], [-0.776, 0.437, 14.67], [-1.558, 4.484, 15.025], [3.114, 5.378, 14.967], [-6.215, 3.59, 16.431], [-2.324, 2.221, 16.427], [-3.127, 6.28, 16.428], [0.797, 4.939, 16.409], [-1.566, 4.479, 17.653], [2.316, 3.127, 17.668], [-4.674, 1.801, 17.664], [-0.775, 0.442, 17.659], [-3.885, 4.034, 18.502], [0.0, 2.68, 18.488], [-0.777, 6.728, 18.484], [3.112, 5.383, 18.424], [-6.195, 3.589, 19.157], [-2.332, 2.252, 19.116], [-3.102, 6.267, 19.115], [0.784, 4.93, 19.041], [-0.802, 0.442, 20.317], [-4.66, 1.745, 20.333], [2.313, 3.18, 20.335], [-1.515, 4.493, 20.329], [-3.898, 4.031, 21.48], [-0.01, 2.683, 21.603], [-0.79, 6.726, 21.605], [3.093, 5.377, 21.662], [-6.195, 3.584, 22.132], [-2.346, 2.265, 22.143], [-3.122, 6.253, 22.144], [0.764, 4.927, 22.204]]}}], "notes_on_the_results": {"notes": ["the search could add or remove atoms at the chemical potentials given, as if from a reservoir, and the interface energy includes what that gained; had the two crystals been their only source, with pure elements left over, the same cells would give 1.55 J/m², or less if those elements reacted in turn"]}, "run_times": ["structure search with the learned potential PET-MAD (187 atoms): 985 s on 16 vCPUs (AMD EPYC).", "r²SCAN relaxation in our DFT code (187 atoms): 249 s on 16 vCPUs (Intel Xeon).", "r²SCAN single point in our DFT code (187 atoms): 1,013 s on 16 vCPUs (AMD EPYC)."]}